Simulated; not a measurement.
{"series": "A free film of cubic (fluorite, Fm-3m) CeO2 with (110) faces, 8 layers of cations thick, at its crystal's own lattice, with both faces ended alike", "what_changes": "the ending", "about": "These values are gathered from the members' own records, and the series may have further members that aren't given here. A pair of members is compared in the methods that have both. The methods disagree on it if two put it in opposite orders, each by more than any stated margin, and it's otherwise too close to tell if one is within that margin. Signs are counted likewise. A percentage is null where the mean size is within the margin. Agreement between methods doesn't show that they're right.", "quantities": [{"quantity": "the film's gap, in eV", "methods_and_checks": [{"for": ["bare"], "about": "Single points, in VASP unless another code is named, on r²SCAN+rVV10 structures that the learned potential PET-MAD searched, at 0 K with static nuclei. One-shot HSE06 is HSE06's energy and levels on r²SCAN+rVV10's orbitals, without self-consistency. The crystals' ionisation energies in HSE06, one-shot or self-consistent, against 9 from photoemission on oxides and GaN: 7% off on average (our mark is 10%), and 3 are too large in size; the changes between them are 71% off (mark 50%), and 24 of 27 go the right way. This missed our marks. A search with twice the effort, from another seed, found a lower form, by over 0.02 J/m², in 0 of 40 bare films that keep their phase. The largest gain was 0.00 J/m², or 0% of their mean surface energy. The records give the forms so found, but a film with no such start may have missed as much. One-shot gaps are wider than self-consistent ones by 10% in TiO2, 32% in CeO2, and within 5% of them in our other compounds that had both."}, {"for": ["1 × (H2O taken up) on each face", "2 × (H2O taken up) on each face", "4 × (H2O taken up) on each face", "6 × (H2O taken up) on each face", "2 × (HF taken up) on each face", "4 × (HF taken up) on each face", "2 × (HCl taken up) on each face", "1 × (NH3 taken up) on each face", "2 × (NH3 taken up) on each face", "2 × (O replaced by NH) on each face"], "about": "Single points, in VASP unless another code is named, on r²SCAN+rVV10 structures that the learned potential PET-MAD searched, at 0 K with static nuclei. One-shot HSE06 is HSE06's energy and levels on r²SCAN+rVV10's orbitals, without self-consistency. The crystals' ionisation energies in HSE06, one-shot or self-consistent, against 9 from photoemission on oxides and GaN: 7% off on average (our mark is 10%), and 3 are too large in size; the changes between them are 71% off (mark 50%), and 24 of 27 go the right way. This missed our marks. A search with twice the effort, from another seed, found a lower form, by over 0.02 J/m², in 3 of 34 films with an ending or moved ions that keep their phase. The largest gain was 0.09 J/m², or 8% of their mean surface energy. The records give the forms so found, but a film with no such start may have missed as much. With hydrogen on the faces, the levels depend on which of several nearly tied arrangements is lowest. In 33 of our first 94 watered films with several forms, those within 0.1 eV of each other differed by over 0.5 eV in the vacuum's step, and by up to 1.9 eV, or 30% of an ionisation energy. One-shot gaps are wider than self-consistent ones by 10% in TiO2, 32% in CeO2, and within 5% of them in our other compounds that had both."}, {"for": ["1 × (O replaced by 2 F) on each face", "2 × (O replaced by 2 F) on each face", "1 × (O replaced by 2 Cl) on each face", "1 × (3 O replaced by 2 N) on each face", "2 × (O added as a peroxide) on each face"], "about": "Single points, in VASP unless another code is named, on r²SCAN+rVV10 structures that the learned potential PET-MAD searched, at 0 K with static nuclei. One-shot HSE06 is HSE06's energy and levels on r²SCAN+rVV10's orbitals, without self-consistency. The crystals' ionisation energies in HSE06, one-shot or self-consistent, against 9 from photoemission on oxides and GaN: 7% off on average (our mark is 10%), and 3 are too large in size; the changes between them are 71% off (mark 50%), and 24 of 27 go the right way. This missed our marks. A search with twice the effort, from another seed, found a lower form, by over 0.02 J/m², in 3 of 34 films with an ending or moved ions that keep their phase. The largest gain was 0.09 J/m², or 8% of their mean surface energy. The records give the forms so found, but a film with no such start may have missed as much. One-shot gaps are wider than self-consistent ones by 10% in TiO2, 32% in CeO2, and within 5% of them in our other compounds that had both."}], "members": [{"member": "bare", "r²SCAN+rVV10": 1.79, "one-shot HSE06": 4.08, "HSE06": 3.03}, {"member": "1 × (H2O taken up) on each face", "r²SCAN+rVV10": 2.05, "one-shot HSE06": 4.35}, {"member": "2 × (H2O taken up) on each face", "r²SCAN+rVV10": 2.07, "one-shot HSE06": 4.37}, {"member": "4 × (H2O taken up) on each face", "r²SCAN+rVV10": 2.18, "one-shot HSE06": 4.48}, {"member": "6 × (H2O taken up) on each face", "note": "Some of its molecules are on no cation, and its levels depend on how those are turned, so they aren't compared."}, {"member": "2 × (HF taken up) on each face", "r²SCAN+rVV10": 2.08, "one-shot HSE06": 4.36}, {"member": "4 × (HF taken up) on each face", "r²SCAN+rVV10": 2.16, "one-shot HSE06": 4.51}, {"member": "2 × (HCl taken up) on each face", "r²SCAN+rVV10": 1.93, "one-shot HSE06": 4.25}, {"member": "1 × (NH3 taken up) on each face", "r²SCAN+rVV10": 1.85, "one-shot HSE06": 4.16}, {"member": "2 × (NH3 taken up) on each face", "r²SCAN+rVV10": 1.93, "one-shot HSE06": 4.24}, {"member": "1 × (O replaced by 2 F) on each face", "r²SCAN+rVV10": 2.07, "one-shot HSE06": 4.36}, {"member": "2 × (O replaced by 2 F) on each face", "r²SCAN+rVV10": 2.1, "one-shot HSE06": 4.37}, {"member": "1 × (O replaced by 2 Cl) on each face", "r²SCAN+rVV10": 1.71, "one-shot HSE06": 4.02}, {"member": "2 × (O replaced by NH) on each face", "r²SCAN+rVV10": 1.21, "one-shot HSE06": 3.21, "HSE06": 2.34}, {"member": "1 × (3 O replaced by 2 N) on each face", "r²SCAN+rVV10": 1.72, "one-shot HSE06": 3.74, "HSE06": 2.88}, {"member": "2 × (O added as a peroxide) on each face", "r²SCAN+rVV10": 1.32, "one-shot HSE06": 3.72}], "agreement": {"margin": 0.05, "all methods": {"on_each_member's_sign": {"agree": 15, "disagree": 0}, "on_each_pair's_order": {"agree": 91, "disagree": 0, "too_close_to_tell": 14}}, "one-shot HSE06 against r²SCAN+rVV10": {"on_each_member's_sign": {"agree": 15, "disagree": 0}, "on_each_pair's_order": {"agree": 91, "disagree": 0, "too_close_to_tell": 14}, "mean_difference": 2.27, "mean_absolute_difference_as_percent_of_the_mean_size": 120.9, "mean_absolute_difference_in_changes_between_members_as_percent_of_their_mean_size": 31.6}, "HSE06 against r²SCAN+rVV10": {"on_each_member's_sign": {"agree": 3, "disagree": 0}, "on_each_pair's_order": {"agree": 3, "disagree": 0}, "mean_difference": 1.18, "mean_absolute_difference_as_percent_of_the_mean_size": 74.8, "mean_absolute_difference_in_changes_between_members_as_percent_of_their_mean_size": 19.0}}}, {"quantity": "the crystal's ionisation energy through the film's faces, as their mean, in eV", "methods_and_checks": [{"for": ["bare"], "about": "Single points, in VASP unless another code is named, on r²SCAN+rVV10 structures that the learned potential PET-MAD searched, at 0 K with static nuclei. One-shot HSE06 is HSE06's energy and levels on r²SCAN+rVV10's orbitals, without self-consistency. The crystals' ionisation energies in HSE06, one-shot or self-consistent, against 9 from photoemission on oxides and GaN: 7% off on average (our mark is 10%), and 3 are too large in size; the changes between them are 71% off (mark 50%), and 24 of 27 go the right way. This missed our marks. A search with twice the effort, from another seed, found a lower form, by over 0.02 J/m², in 0 of 40 bare films that keep their phase. The largest gain was 0.00 J/m², or 0% of their mean surface energy. The records give the forms so found, but a film with no such start may have missed as much. One-shot gaps are wider than self-consistent ones by 10% in TiO2, 32% in CeO2, and within 5% of them in our other compounds that had both."}, {"for": ["1 × (H2O taken up) on each face", "2 × (H2O taken up) on each face", "4 × (H2O taken up) on each face", "6 × (H2O taken up) on each face", "2 × (HF taken up) on each face", "4 × (HF taken up) on each face", "2 × (HCl taken up) on each face", "1 × (NH3 taken up) on each face", "2 × (NH3 taken up) on each face", "2 × (O replaced by NH) on each face"], "about": "Single points, in VASP unless another code is named, on r²SCAN+rVV10 structures that the learned potential PET-MAD searched, at 0 K with static nuclei. One-shot HSE06 is HSE06's energy and levels on r²SCAN+rVV10's orbitals, without self-consistency. The crystals' ionisation energies in HSE06, one-shot or self-consistent, against 9 from photoemission on oxides and GaN: 7% off on average (our mark is 10%), and 3 are too large in size; the changes between them are 71% off (mark 50%), and 24 of 27 go the right way. This missed our marks. A search with twice the effort, from another seed, found a lower form, by over 0.02 J/m², in 3 of 34 films with an ending or moved ions that keep their phase. The largest gain was 0.09 J/m², or 8% of their mean surface energy. The records give the forms so found, but a film with no such start may have missed as much. With hydrogen on the faces, the levels depend on which of several nearly tied arrangements is lowest. In 33 of our first 94 watered films with several forms, those within 0.1 eV of each other differed by over 0.5 eV in the vacuum's step, and by up to 1.9 eV, or 30% of an ionisation energy. One-shot gaps are wider than self-consistent ones by 10% in TiO2, 32% in CeO2, and within 5% of them in our other compounds that had both."}, {"for": ["1 × (O replaced by 2 F) on each face", "2 × (O replaced by 2 F) on each face", "1 × (O replaced by 2 Cl) on each face", "1 × (3 O replaced by 2 N) on each face", "2 × (O added as a peroxide) on each face"], "about": "Single points, in VASP unless another code is named, on r²SCAN+rVV10 structures that the learned potential PET-MAD searched, at 0 K with static nuclei. One-shot HSE06 is HSE06's energy and levels on r²SCAN+rVV10's orbitals, without self-consistency. The crystals' ionisation energies in HSE06, one-shot or self-consistent, against 9 from photoemission on oxides and GaN: 7% off on average (our mark is 10%), and 3 are too large in size; the changes between them are 71% off (mark 50%), and 24 of 27 go the right way. This missed our marks. A search with twice the effort, from another seed, found a lower form, by over 0.02 J/m², in 3 of 34 films with an ending or moved ions that keep their phase. The largest gain was 0.09 J/m², or 8% of their mean surface energy. The records give the forms so found, but a film with no such start may have missed as much. One-shot gaps are wider than self-consistent ones by 10% in TiO2, 32% in CeO2, and within 5% of them in our other compounds that had both."}], "members": [{"member": "bare", "r²SCAN+rVV10": 5.51, "one-shot HSE06": 6.04, "HSE06": 6.12}, {"member": "1 × (H2O taken up) on each face", "r²SCAN+rVV10": 6.38, "one-shot HSE06": 6.91}, {"member": "2 × (H2O taken up) on each face", "r²SCAN+rVV10": 5.77, "one-shot HSE06": 6.3}, {"member": "4 × (H2O taken up) on each face", "r²SCAN+rVV10": 6.67, "one-shot HSE06": 7.21}, {"member": "6 × (H2O taken up) on each face", "note": "Some of its molecules are on no cation, and its levels depend on how those are turned, so they aren't compared."}, {"member": "2 × (HF taken up) on each face", "r²SCAN+rVV10": 7.75, "one-shot HSE06": 8.27}, {"member": "4 × (HF taken up) on each face", "r²SCAN+rVV10": 7.67, "one-shot HSE06": 8.19}, {"member": "2 × (HCl taken up) on each face", "r²SCAN+rVV10": 7.71, "one-shot HSE06": 8.25}, {"member": "1 × (NH3 taken up) on each face", "r²SCAN+rVV10": 4.89, "one-shot HSE06": 5.42}, {"member": "2 × (NH3 taken up) on each face", "r²SCAN+rVV10": 4.46, "one-shot HSE06": 4.99}, {"member": "1 × (O replaced by 2 F) on each face", "r²SCAN+rVV10": 7.84, "one-shot HSE06": 8.37}, {"member": "2 × (O replaced by 2 F) on each face", "r²SCAN+rVV10": 9.45, "one-shot HSE06": 9.98}, {"member": "1 × (O replaced by 2 Cl) on each face", "r²SCAN+rVV10": 8.65, "one-shot HSE06": 9.19}, {"member": "2 × (O replaced by NH) on each face", "r²SCAN+rVV10": 5.51, "one-shot HSE06": 6.05, "HSE06": 6.21}, {"member": "1 × (3 O replaced by 2 N) on each face", "r²SCAN+rVV10": 4.83, "one-shot HSE06": 5.37, "HSE06": 5.38}, {"member": "2 × (O added as a peroxide) on each face", "r²SCAN+rVV10": 6.79, "one-shot HSE06": 7.34}], "agreement": {"margin": 0.05, "all methods": {"on_each_member's_sign": {"agree": 15, "disagree": 0}, "on_each_pair's_order": {"agree": 101, "disagree": 0, "too_close_to_tell": 4}}, "one-shot HSE06 against r²SCAN+rVV10": {"on_each_member's_sign": {"agree": 15, "disagree": 0}, "on_each_pair's_order": {"agree": 101, "disagree": 0, "too_close_to_tell": 4}, "mean_difference": 0.533, "mean_absolute_difference_as_percent_of_the_mean_size": 8.0, "mean_absolute_difference_in_changes_between_members_as_percent_of_their_mean_size": 0.5}, "HSE06 against r²SCAN+rVV10": {"on_each_member's_sign": {"agree": 3, "disagree": 0}, "on_each_pair's_order": {"agree": 2, "disagree": 0, "too_close_to_tell": 1}, "mean_difference": 0.62, "mean_absolute_difference_as_percent_of_the_mean_size": 11.7, "mean_absolute_difference_in_changes_between_members_as_percent_of_their_mean_size": 22.1}}}, {"quantity": "the mean surface stress, in N/m", "methods_and_checks": [{"for": ["bare"], "about": "Single points, in VASP unless another code is named, on r²SCAN+rVV10 structures that the learned potential PET-MAD searched, at 0 K with static nuclei. One-shot HSE06 is HSE06's energy and levels on r²SCAN+rVV10's orbitals, without self-consistency. It hasn't been checked against measurements. A search with twice the effort, from another seed, found a lower form, by over 0.02 J/m², in 0 of 40 bare films that keep their phase. The largest gain was 0.00 J/m², or 0% of their mean surface energy. The records give the forms so found, but a film with no such start may have missed as much."}, {"for": ["1 × (H2O taken up) on each face", "2 × (H2O taken up) on each face", "4 × (H2O taken up) on each face", "6 × (H2O taken up) on each face", "2 × (HF taken up) on each face", "4 × (HF taken up) on each face", "2 × (HCl taken up) on each face", "1 × (NH3 taken up) on each face", "2 × (NH3 taken up) on each face", "1 × (O replaced by 2 F) on each face", "2 × (O replaced by 2 F) on each face", "1 × (O replaced by 2 Cl) on each face", "2 × (O replaced by NH) on each face", "1 × (3 O replaced by 2 N) on each face", "2 × (O added as a peroxide) on each face"], "about": "Single points, in VASP unless another code is named, on r²SCAN+rVV10 structures that the learned potential PET-MAD searched, at 0 K with static nuclei. One-shot HSE06 is HSE06's energy and levels on r²SCAN+rVV10's orbitals, without self-consistency. It hasn't been checked against measurements. A search with twice the effort, from another seed, found a lower form, by over 0.02 J/m², in 3 of 34 films with an ending or moved ions that keep their phase. The largest gain was 0.09 J/m², or 8% of their mean surface energy. The records give the forms so found, but a film with no such start may have missed as much."}], "members": [{"member": "bare", "r²SCAN+rVV10": 1.45}, {"member": "1 × (H2O taken up) on each face", "r²SCAN+rVV10": 0.82}, {"member": "2 × (H2O taken up) on each face", "r²SCAN+rVV10": 0.88}, {"member": "4 × (H2O taken up) on each face", "r²SCAN+rVV10": 0.9}, {"member": "6 × (H2O taken up) on each face", "note": "Some of its molecules are on no cation, and its levels depend on how those are turned, so they aren't compared.", "r²SCAN+rVV10": -0.05}, {"member": "2 × (HF taken up) on each face", "r²SCAN+rVV10": 0.31}, {"member": "4 × (HF taken up) on each face", "r²SCAN+rVV10": -0.22}, {"member": "2 × (HCl taken up) on each face", "r²SCAN+rVV10": -0.24}, {"member": "1 × (NH3 taken up) on each face", "r²SCAN+rVV10": 1.4}, {"member": "2 × (NH3 taken up) on each face", "r²SCAN+rVV10": 1.03}, {"member": "1 × (O replaced by 2 F) on each face", "r²SCAN+rVV10": 0.68}, {"member": "2 × (O replaced by 2 F) on each face", "r²SCAN+rVV10": -0.44}, {"member": "1 × (O replaced by 2 Cl) on each face", "r²SCAN+rVV10": -0.34}, {"member": "2 × (O replaced by NH) on each face", "r²SCAN+rVV10": 0.77}, {"member": "1 × (3 O replaced by 2 N) on each face", "r²SCAN+rVV10": -0.72}, {"member": "2 × (O added as a peroxide) on each face", "r²SCAN+rVV10": -0.12}]}, {"quantity": "the mean surface energy of its two faces, against free H2O at 0 K, in J/m²", "methods_and_checks": ["Single points, in VASP unless another code is named, on r²SCAN+rVV10 structures that the learned potential PET-MAD searched, at 0 K with static nuclei. One-shot HSE06 is HSE06's energy and levels on r²SCAN+rVV10's orbitals, without self-consistency. r²SCAN+rVV10's adsorption energies of water, with no vibrations, against 10 heats measured on oxides' powders: 39% off on average (our mark is 25%), and 10 are too large in size; the changes between them are 59% off (mark 50%), and 26 of 33 go the right way. This missed our marks. r²SCAN+rVV10's adsorption energies of water and ammonia, with no vibrations, against 6 from thermal desorption off single faces of TiO2 and MgO: 24% off on average (our mark is 25%), and 5 are too large in size; the changes between them are 40% off (mark 50%), and 6 of 6 go the right way. This met our marks. r²SCAN+rVV10's surface energies with water, against 7 measured on powders: 62% off on average (our mark is 25%), and 0 are too large in size; the changes between them are 92% off (mark 50%), and 13 of 17 go the right way. This missed our marks. A search with twice the effort, from another seed, found a lower form, by over 0.02 J/m², in 3 of 34 films with an ending or moved ions that keep their phase. The largest gain was 0.09 J/m², or 8% of their mean surface energy. The records give the forms so found, but a film with no such start may have missed as much."], "members": [{"member": "1 × (H2O taken up) on each face", "r²SCAN+rVV10": 0.995, "r²SCAN": 0.811, "PBEsol": 0.789, "LDA": 0.892, "one-shot HSE06": 0.74}, {"member": "2 × (H2O taken up) on each face", "r²SCAN+rVV10": 0.542, "r²SCAN": 0.401, "PBEsol": 0.376, "LDA": 0.36, "one-shot HSE06": 0.375}, {"member": "4 × (H2O taken up) on each face", "r²SCAN+rVV10": -0.236, "r²SCAN": -0.254, "PBEsol": -0.24, "LDA": -0.56, "one-shot HSE06": -0.125}, {"member": "6 × (H2O taken up) on each face", "note": "Some of its molecules are on no cation, and its levels depend on how those are turned, so they aren't compared.", "r²SCAN+rVV10": -0.815, "r²SCAN": -0.753, "PBEsol": -0.82, "LDA": -1.407, "one-shot HSE06": -0.533}], "agreement": {"margin": 0.02, "all methods": {"on_each_member's_sign": {"agree": 4, "disagree": 0}, "on_each_pair's_order": {"agree": 6, "disagree": 0}}, "r²SCAN against r²SCAN+rVV10": {"on_each_member's_sign": {"agree": 4, "disagree": 0}, "on_each_pair's_order": {"agree": 6, "disagree": 0}, "mean_difference": -0.0703, "mean_absolute_difference_as_percent_of_the_mean_size": 15.6, "mean_absolute_difference_in_changes_between_members_as_percent_of_their_mean_size": 13.9}, "PBEsol against r²SCAN+rVV10": {"on_each_member's_sign": {"agree": 4, "disagree": 0}, "on_each_pair's_order": {"agree": 6, "disagree": 0}, "mean_difference": -0.0953, "mean_absolute_difference_as_percent_of_the_mean_size": 14.7, "mean_absolute_difference_in_changes_between_members_as_percent_of_their_mean_size": 12.4}, "LDA against r²SCAN+rVV10": {"on_each_member's_sign": {"agree": 4, "disagree": 0}, "on_each_pair's_order": {"agree": 6, "disagree": 0}, "mean_difference": -0.3, "mean_absolute_difference_as_percent_of_the_mean_size": 46.4, "mean_absolute_difference_in_changes_between_members_as_percent_of_their_mean_size": 25.9}, "one-shot HSE06 against r²SCAN+rVV10": {"on_each_member's_sign": {"agree": 4, "disagree": 0}, "on_each_pair's_order": {"agree": 6, "disagree": 0}, "mean_difference": -0.00725, "mean_absolute_difference_as_percent_of_the_mean_size": 31.5, "mean_absolute_difference_in_changes_between_members_as_percent_of_their_mean_size": 30.4}}}, {"quantity": "the film's energy over the compound's usual crystal, against free H2O at 0 K, in meV per cation", "methods_and_checks": ["Single points, in VASP unless another code is named, on r²SCAN+rVV10 structures that the learned potential PET-MAD searched, at 0 K with static nuclei. One-shot HSE06 is HSE06's energy and levels on r²SCAN+rVV10's orbitals, without self-consistency. r²SCAN+rVV10's adsorption energies of water, with no vibrations, against 10 heats measured on oxides' powders: 39% off on average (our mark is 25%), and 10 are too large in size; the changes between them are 59% off (mark 50%), and 26 of 33 go the right way. This missed our marks. r²SCAN+rVV10's adsorption energies of water and ammonia, with no vibrations, against 6 from thermal desorption off single faces of TiO2 and MgO: 24% off on average (our mark is 25%), and 5 are too large in size; the changes between them are 40% off (mark 50%), and 6 of 6 go the right way. This met our marks. r²SCAN+rVV10's surface energies with water, against 7 measured on powders: 62% off on average (our mark is 25%), and 0 are too large in size; the changes between them are 92% off (mark 50%), and 13 of 17 go the right way. This missed our marks. A search with twice the effort, from another seed, found a lower form, by over 0.02 J/m², in 3 of 34 films with an ending or moved ions that keep their phase. The largest gain was 0.09 J/m², or 8% of their mean surface energy. The records give the forms so found, but a film with no such start may have missed as much."], "members": [{"member": "1 × (H2O taken up) on each face", "r²SCAN+rVV10": 323.5, "r²SCAN": 263.5, "PBEsol": 256.5, "LDA": 289.8, "one-shot HSE06": 240.6}, {"member": "2 × (H2O taken up) on each face", "r²SCAN+rVV10": 176.1, "r²SCAN": 130.4, "PBEsol": 122.0, "LDA": 116.8, "one-shot HSE06": 121.8}, {"member": "4 × (H2O taken up) on each face", "r²SCAN+rVV10": -76.8, "r²SCAN": -82.4, "PBEsol": -78.0, "LDA": -181.9, "one-shot HSE06": -40.6}, {"member": "6 × (H2O taken up) on each face", "note": "Some of its molecules are on no cation, and its levels depend on how those are turned, so they aren't compared.", "r²SCAN+rVV10": -264.8, "r²SCAN": -244.8, "PBEsol": -266.5, "LDA": -457.3, "one-shot HSE06": -173.2}], "agreement": {"margin": 3.0, "all methods": {"on_each_member's_sign": {"agree": 4, "disagree": 0}, "on_each_pair's_order": {"agree": 6, "disagree": 0}}, "r²SCAN against r²SCAN+rVV10": {"on_each_member's_sign": {"agree": 4, "disagree": 0}, "on_each_pair's_order": {"agree": 6, "disagree": 0}, "mean_difference": -22.8, "mean_absolute_difference_as_percent_of_the_mean_size": 15.6, "mean_absolute_difference_in_changes_between_members_as_percent_of_their_mean_size": 13.9}, "PBEsol against r²SCAN+rVV10": {"on_each_member's_sign": {"agree": 4, "disagree": 0}, "on_each_pair's_order": {"agree": 6, "disagree": 0}, "mean_difference": -31.0, "mean_absolute_difference_as_percent_of_the_mean_size": 14.7, "mean_absolute_difference_in_changes_between_members_as_percent_of_their_mean_size": 12.4}, "LDA against r²SCAN+rVV10": {"on_each_member's_sign": {"agree": 4, "disagree": 0}, "on_each_pair's_order": {"agree": 6, "disagree": 0}, "mean_difference": -97.7, "mean_absolute_difference_as_percent_of_the_mean_size": 46.4, "mean_absolute_difference_in_changes_between_members_as_percent_of_their_mean_size": 25.9}, "one-shot HSE06 against r²SCAN+rVV10": {"on_each_member's_sign": {"agree": 4, "disagree": 0}, "on_each_pair's_order": {"agree": 6, "disagree": 0}, "mean_difference": -2.35, "mean_absolute_difference_as_percent_of_the_mean_size": 31.5, "mean_absolute_difference_in_changes_between_members_as_percent_of_their_mean_size": 30.4}}}, {"quantity": "the energy of the change from the bare film, against free H2O at 0 K, in eV for each (H2O taken up)", "methods_and_checks": ["Single points, in VASP unless another code is named, on r²SCAN+rVV10 structures that the learned potential PET-MAD searched, at 0 K with static nuclei. One-shot HSE06 is HSE06's energy and levels on r²SCAN+rVV10's orbitals, without self-consistency. r²SCAN+rVV10's adsorption energies of water, with no vibrations, against 10 heats measured on oxides' powders: 39% off on average (our mark is 25%), and 10 are too large in size; the changes between them are 59% off (mark 50%), and 26 of 33 go the right way. This missed our marks. r²SCAN+rVV10's adsorption energies of water and ammonia, with no vibrations, against 6 from thermal desorption off single faces of TiO2 and MgO: 24% off on average (our mark is 25%), and 5 are too large in size; the changes between them are 40% off (mark 50%), and 6 of 6 go the right way. This met our marks. r²SCAN+rVV10's surface energies with water, against 7 measured on powders: 62% off on average (our mark is 25%), and 0 are too large in size; the changes between them are 92% off (mark 50%), and 13 of 17 go the right way. This missed our marks. A search with twice the effort, from another seed, found a lower form, by over 0.02 J/m², in 3 of 34 films with an ending or moved ions that keep their phase. The largest gain was 0.09 J/m², or 8% of their mean surface energy. The records give the forms so found, but a film with no such start may have missed as much."], "members": [{"member": "1 × (H2O taken up) on each face", "r²SCAN+rVV10": -1.142, "r²SCAN": -1.056, "PBEsol": -0.948, "LDA": -1.168, "one-shot HSE06": -1.097}, {"member": "2 × (H2O taken up) on each face", "r²SCAN+rVV10": -1.16, "r²SCAN": -1.061, "PBEsol": -1.012, "LDA": -1.276, "one-shot HSE06": -1.024}, {"member": "4 × (H2O taken up) on each face", "r²SCAN+rVV10": -1.086, "r²SCAN": -0.956, "PBEsol": -0.906, "LDA": -1.235, "one-shot HSE06": -0.837}, {"member": "6 × (H2O taken up) on each face", "note": "Some of its molecules are on no cation, and its levels depend on how those are turned, so they aren't compared.", "r²SCAN+rVV10": -0.975, "r²SCAN": -0.854, "PBEsol": -0.855, "LDA": -1.191, "one-shot HSE06": -0.735}], "agreement": {"margin": 0.03, "all methods": {"on_each_member's_sign": {"agree": 4, "disagree": 0}, "on_each_pair's_order": {"agree": 3, "disagree": 2, "too_close_to_tell": 1}}, "r²SCAN against r²SCAN+rVV10": {"on_each_member's_sign": {"agree": 4, "disagree": 0}, "on_each_pair's_order": {"agree": 5, "disagree": 0, "too_close_to_tell": 1}, "mean_difference": 0.109, "mean_absolute_difference_as_percent_of_the_mean_size": 10.0, "mean_absolute_difference_in_changes_between_members_as_percent_of_their_mean_size": 25.2}, "PBEsol against r²SCAN+rVV10": {"on_each_member's_sign": {"agree": 4, "disagree": 0}, "on_each_pair's_order": {"agree": 5, "disagree": 0, "too_close_to_tell": 1}, "mean_difference": 0.16, "mean_absolute_difference_as_percent_of_the_mean_size": 14.7, "mean_absolute_difference_in_changes_between_members_as_percent_of_their_mean_size": 41.6}, "LDA against r²SCAN+rVV10": {"on_each_member's_sign": {"agree": 4, "disagree": 0}, "on_each_pair's_order": {"agree": 3, "disagree": 1, "too_close_to_tell": 2}, "mean_difference": -0.127, "mean_absolute_difference_as_percent_of_the_mean_size": 11.6, "mean_absolute_difference_in_changes_between_members_as_percent_of_their_mean_size": 98.7}, "one-shot HSE06 against r²SCAN+rVV10": {"on_each_member's_sign": {"agree": 4, "disagree": 0}, "on_each_pair's_order": {"agree": 5, "disagree": 0, "too_close_to_tell": 1}, "mean_difference": 0.167, "mean_absolute_difference_as_percent_of_the_mean_size": 15.4, "mean_absolute_difference_in_changes_between_members_as_percent_of_their_mean_size": 117.2}}}, {"quantity": "the mean surface energy of its two faces, against free HF at 0 K, in J/m²", "methods_and_checks": ["Single points, in VASP unless another code is named, on r²SCAN+rVV10 structures that the learned potential PET-MAD searched, at 0 K with static nuclei. One-shot HSE06 is HSE06's energy and levels on r²SCAN+rVV10's orbitals, without self-consistency. It hasn't been checked against measurements. A search with twice the effort, from another seed, found a lower form, by over 0.02 J/m², in 3 of 34 films with an ending or moved ions that keep their phase. The largest gain was 0.09 J/m², or 8% of their mean surface energy. The records give the forms so found, but a film with no such start may have missed as much."], "members": [{"member": "2 × (HF taken up) on each face", "r²SCAN+rVV10": 0.109, "r²SCAN": -0.056, "PBEsol": -0.021, "LDA": 0.003, "one-shot HSE06": -0.103}, {"member": "4 × (HF taken up) on each face", "r²SCAN+rVV10": -0.96, "r²SCAN": -1.04, "PBEsol": -0.915, "LDA": -1.147, "one-shot HSE06": -0.95}], "agreement": {"margin": 0.02, "all methods": {"on_each_member's_sign": {"agree": 1, "disagree": 1}, "on_each_pair's_order": {"agree": 1, "disagree": 0}}, "r²SCAN against r²SCAN+rVV10": {"on_each_member's_sign": {"agree": 1, "disagree": 1}, "on_each_pair's_order": {"agree": 1, "disagree": 0}, "mean_difference": -0.123, "mean_absolute_difference_as_percent_of_the_mean_size": 22.9, "mean_absolute_difference_in_changes_between_members_as_percent_of_their_mean_size": 8.0}, "PBEsol against r²SCAN+rVV10": {"on_each_member's_sign": {"agree": 1, "disagree": 1}, "on_each_pair's_order": {"agree": 1, "disagree": 0}, "mean_difference": -0.0425, "mean_absolute_difference_as_percent_of_the_mean_size": 16.4, "mean_absolute_difference_in_changes_between_members_as_percent_of_their_mean_size": 16.4}, "LDA against r²SCAN+rVV10": {"on_each_member's_sign": {"agree": 1, "disagree": 0, "too_close_to_tell": 1}, "on_each_pair's_order": {"agree": 1, "disagree": 0}, "mean_difference": -0.147, "mean_absolute_difference_as_percent_of_the_mean_size": 27.4, "mean_absolute_difference_in_changes_between_members_as_percent_of_their_mean_size": 7.6}, "one-shot HSE06 against r²SCAN+rVV10": {"on_each_member's_sign": {"agree": 1, "disagree": 1}, "on_each_pair's_order": {"agree": 1, "disagree": 0}, "mean_difference": -0.101, "mean_absolute_difference_as_percent_of_the_mean_size": 20.8, "mean_absolute_difference_in_changes_between_members_as_percent_of_their_mean_size": 20.8}}}, {"quantity": "the film's energy over the compound's usual crystal, against free HF at 0 K, in meV per cation", "methods_and_checks": ["Single points, in VASP unless another code is named, on r²SCAN+rVV10 structures that the learned potential PET-MAD searched, at 0 K with static nuclei. One-shot HSE06 is HSE06's energy and levels on r²SCAN+rVV10's orbitals, without self-consistency. It hasn't been checked against measurements. A search with twice the effort, from another seed, found a lower form, by over 0.02 J/m², in 3 of 34 films with an ending or moved ions that keep their phase. The largest gain was 0.09 J/m², or 8% of their mean surface energy. The records give the forms so found, but a film with no such start may have missed as much."], "members": [{"member": "2 × (HF taken up) on each face", "r²SCAN+rVV10": 35.5, "r²SCAN": -18.3, "PBEsol": -6.8, "LDA": 1.0, "one-shot HSE06": -33.5}, {"member": "4 × (HF taken up) on each face", "r²SCAN+rVV10": -312.0, "r²SCAN": -337.8, "PBEsol": -297.2, "LDA": -372.8, "one-shot HSE06": -308.8}], "agreement": {"margin": 3.0, "all methods": {"on_each_member's_sign": {"agree": 1, "disagree": 1}, "on_each_pair's_order": {"agree": 1, "disagree": 0}}, "r²SCAN against r²SCAN+rVV10": {"on_each_member's_sign": {"agree": 1, "disagree": 1}, "on_each_pair's_order": {"agree": 1, "disagree": 0}, "mean_difference": -39.8, "mean_absolute_difference_as_percent_of_the_mean_size": 22.9, "mean_absolute_difference_in_changes_between_members_as_percent_of_their_mean_size": 8.1}, "PBEsol against r²SCAN+rVV10": {"on_each_member's_sign": {"agree": 1, "disagree": 1}, "on_each_pair's_order": {"agree": 1, "disagree": 0}, "mean_difference": -13.7, "mean_absolute_difference_as_percent_of_the_mean_size": 16.4, "mean_absolute_difference_in_changes_between_members_as_percent_of_their_mean_size": 16.4}, "LDA against r²SCAN+rVV10": {"on_each_member's_sign": {"agree": 1, "disagree": 0, "too_close_to_tell": 1}, "on_each_pair's_order": {"agree": 1, "disagree": 0}, "mean_difference": -47.7, "mean_absolute_difference_as_percent_of_the_mean_size": 27.4, "mean_absolute_difference_in_changes_between_members_as_percent_of_their_mean_size": 7.6}, "one-shot HSE06 against r²SCAN+rVV10": {"on_each_member's_sign": {"agree": 1, "disagree": 1}, "on_each_pair's_order": {"agree": 1, "disagree": 0}, "mean_difference": -32.9, "mean_absolute_difference_as_percent_of_the_mean_size": 20.8, "mean_absolute_difference_in_changes_between_members_as_percent_of_their_mean_size": 20.8}}}, {"quantity": "the energy of the change from the bare film, against free HF at 0 K, in eV for each (HF taken up)", "methods_and_checks": ["Single points, in VASP unless another code is named, on r²SCAN+rVV10 structures that the learned potential PET-MAD searched, at 0 K with static nuclei. One-shot HSE06 is HSE06's energy and levels on r²SCAN+rVV10's orbitals, without self-consistency. It hasn't been checked against measurements. A search with twice the effort, from another seed, found a lower form, by over 0.02 J/m², in 3 of 34 films with an ending or moved ions that keep their phase. The largest gain was 0.09 J/m², or 8% of their mean surface energy. The records give the forms so found, but a film with no such start may have missed as much."], "members": [{"member": "2 × (HF taken up) on each face", "r²SCAN+rVV10": -1.723, "r²SCAN": -1.655, "PBEsol": -1.527, "LDA": -1.739, "one-shot HSE06": -1.645}, {"member": "4 × (HF taken up) on each face", "r²SCAN+rVV10": -1.556, "r²SCAN": -1.467, "PBEsol": -1.344, "LDA": -1.617, "one-shot HSE06": -1.373}], "agreement": {"margin": 0.03, "all methods": {"on_each_member's_sign": {"agree": 2, "disagree": 0}, "on_each_pair's_order": {"agree": 1, "disagree": 0}}, "r²SCAN against r²SCAN+rVV10": {"on_each_member's_sign": {"agree": 2, "disagree": 0}, "on_each_pair's_order": {"agree": 1, "disagree": 0}, "mean_difference": 0.0785, "mean_absolute_difference_as_percent_of_the_mean_size": 4.8, "mean_absolute_difference_in_changes_between_members_as_percent_of_their_mean_size": 12.6}, "PBEsol against r²SCAN+rVV10": {"on_each_member's_sign": {"agree": 2, "disagree": 0}, "on_each_pair's_order": {"agree": 1, "disagree": 0}, "mean_difference": 0.204, "mean_absolute_difference_as_percent_of_the_mean_size": 12.4, "mean_absolute_difference_in_changes_between_members_as_percent_of_their_mean_size": 9.6}, "LDA against r²SCAN+rVV10": {"on_each_member's_sign": {"agree": 2, "disagree": 0}, "on_each_pair's_order": {"agree": 1, "disagree": 0}, "mean_difference": -0.0385, "mean_absolute_difference_as_percent_of_the_mean_size": 2.3, "mean_absolute_difference_in_changes_between_members_as_percent_of_their_mean_size": 26.9}, "one-shot HSE06 against r²SCAN+rVV10": {"on_each_member's_sign": {"agree": 2, "disagree": 0}, "on_each_pair's_order": {"agree": 1, "disagree": 0}, "mean_difference": 0.131, "mean_absolute_difference_as_percent_of_the_mean_size": 8.0, "mean_absolute_difference_in_changes_between_members_as_percent_of_their_mean_size": 62.9}}}, {"quantity": "the mean surface energy of its two faces, against free NH3 at 0 K, in J/m²", "methods_and_checks": ["Single points, in VASP unless another code is named, on r²SCAN+rVV10 structures that the learned potential PET-MAD searched, at 0 K with static nuclei. One-shot HSE06 is HSE06's energy and levels on r²SCAN+rVV10's orbitals, without self-consistency. r²SCAN+rVV10's adsorption energies of water, with no vibrations, against 10 heats measured on oxides' powders: 39% off on average (our mark is 25%), and 10 are too large in size; the changes between them are 59% off (mark 50%), and 26 of 33 go the right way. This missed our marks. r²SCAN+rVV10's adsorption energies of water and ammonia, with no vibrations, against 6 from thermal desorption off single faces of TiO2 and MgO: 24% off on average (our mark is 25%), and 5 are too large in size; the changes between them are 40% off (mark 50%), and 6 of 6 go the right way. This met our marks. r²SCAN+rVV10's surface energies with water, against 7 measured on powders: 62% off on average (our mark is 25%), and 0 are too large in size; the changes between them are 92% off (mark 50%), and 13 of 17 go the right way. This missed our marks. A search with twice the effort, from another seed, found a lower form, by over 0.02 J/m², in 3 of 34 films with an ending or moved ions that keep their phase. The largest gain was 0.09 J/m², or 8% of their mean surface energy. The records give the forms so found, but a film with no such start may have missed as much."], "members": [{"member": "1 × (NH3 taken up) on each face", "r²SCAN+rVV10": 1.096, "r²SCAN": 0.933, "PBEsol": 0.877, "LDA": 0.958, "one-shot HSE06": 0.919}, {"member": "2 × (NH3 taken up) on each face", "r²SCAN+rVV10": 0.789, "r²SCAN": 0.685, "PBEsol": 0.637, "LDA": 0.611, "one-shot HSE06": 0.709}], "agreement": {"margin": 0.02, "all methods": {"on_each_member's_sign": {"agree": 2, "disagree": 0}, "on_each_pair's_order": {"agree": 1, "disagree": 0}}, "r²SCAN against r²SCAN+rVV10": {"on_each_member's_sign": {"agree": 2, "disagree": 0}, "on_each_pair's_order": {"agree": 1, "disagree": 0}, "mean_difference": -0.134, "mean_absolute_difference_as_percent_of_the_mean_size": 14.2, "mean_absolute_difference_in_changes_between_members_as_percent_of_their_mean_size": 19.2}, "PBEsol against r²SCAN+rVV10": {"on_each_member's_sign": {"agree": 2, "disagree": 0}, "on_each_pair's_order": {"agree": 1, "disagree": 0}, "mean_difference": -0.186, "mean_absolute_difference_as_percent_of_the_mean_size": 19.7, "mean_absolute_difference_in_changes_between_members_as_percent_of_their_mean_size": 21.8}, "LDA against r²SCAN+rVV10": {"on_each_member's_sign": {"agree": 2, "disagree": 0}, "on_each_pair's_order": {"agree": 1, "disagree": 0}, "mean_difference": -0.158, "mean_absolute_difference_as_percent_of_the_mean_size": 16.8, "mean_absolute_difference_in_changes_between_members_as_percent_of_their_mean_size": 13.0}, "one-shot HSE06 against r²SCAN+rVV10": {"on_each_member's_sign": {"agree": 2, "disagree": 0}, "on_each_pair's_order": {"agree": 1, "disagree": 0}, "mean_difference": -0.129, "mean_absolute_difference_as_percent_of_the_mean_size": 13.6, "mean_absolute_difference_in_changes_between_members_as_percent_of_their_mean_size": 31.6}}}, {"quantity": "the film's energy over the compound's usual crystal, against free NH3 at 0 K, in meV per cation", "methods_and_checks": ["Single points, in VASP unless another code is named, on r²SCAN+rVV10 structures that the learned potential PET-MAD searched, at 0 K with static nuclei. One-shot HSE06 is HSE06's energy and levels on r²SCAN+rVV10's orbitals, without self-consistency. r²SCAN+rVV10's adsorption energies of water, with no vibrations, against 10 heats measured on oxides' powders: 39% off on average (our mark is 25%), and 10 are too large in size; the changes between them are 59% off (mark 50%), and 26 of 33 go the right way. This missed our marks. r²SCAN+rVV10's adsorption energies of water and ammonia, with no vibrations, against 6 from thermal desorption off single faces of TiO2 and MgO: 24% off on average (our mark is 25%), and 5 are too large in size; the changes between them are 40% off (mark 50%), and 6 of 6 go the right way. This met our marks. r²SCAN+rVV10's surface energies with water, against 7 measured on powders: 62% off on average (our mark is 25%), and 0 are too large in size; the changes between them are 92% off (mark 50%), and 13 of 17 go the right way. This missed our marks. A search with twice the effort, from another seed, found a lower form, by over 0.02 J/m², in 3 of 34 films with an ending or moved ions that keep their phase. The largest gain was 0.09 J/m², or 8% of their mean surface energy. The records give the forms so found, but a film with no such start may have missed as much."], "members": [{"member": "1 × (NH3 taken up) on each face", "r²SCAN+rVV10": 356.2, "r²SCAN": 303.2, "PBEsol": 285.1, "LDA": 311.3, "one-shot HSE06": 298.5}, {"member": "2 × (NH3 taken up) on each face", "r²SCAN+rVV10": 256.5, "r²SCAN": 222.6, "PBEsol": 207.0, "LDA": 198.6, "one-shot HSE06": 230.2}], "agreement": {"margin": 3.0, "all methods": {"on_each_member's_sign": {"agree": 2, "disagree": 0}, "on_each_pair's_order": {"agree": 1, "disagree": 0}}, "r²SCAN against r²SCAN+rVV10": {"on_each_member's_sign": {"agree": 2, "disagree": 0}, "on_each_pair's_order": {"agree": 1, "disagree": 0}, "mean_difference": -43.5, "mean_absolute_difference_as_percent_of_the_mean_size": 14.2, "mean_absolute_difference_in_changes_between_members_as_percent_of_their_mean_size": 19.2}, "PBEsol against r²SCAN+rVV10": {"on_each_member's_sign": {"agree": 2, "disagree": 0}, "on_each_pair's_order": {"agree": 1, "disagree": 0}, "mean_difference": -60.3, "mean_absolute_difference_as_percent_of_the_mean_size": 19.7, "mean_absolute_difference_in_changes_between_members_as_percent_of_their_mean_size": 21.7}, "LDA against r²SCAN+rVV10": {"on_each_member's_sign": {"agree": 2, "disagree": 0}, "on_each_pair's_order": {"agree": 1, "disagree": 0}, "mean_difference": -51.4, "mean_absolute_difference_as_percent_of_the_mean_size": 16.8, "mean_absolute_difference_in_changes_between_members_as_percent_of_their_mean_size": 13.0}, "one-shot HSE06 against r²SCAN+rVV10": {"on_each_member's_sign": {"agree": 2, "disagree": 0}, "on_each_pair's_order": {"agree": 1, "disagree": 0}, "mean_difference": -42.0, "mean_absolute_difference_as_percent_of_the_mean_size": 13.7, "mean_absolute_difference_in_changes_between_members_as_percent_of_their_mean_size": 31.5}}}, {"quantity": "the energy of the change from the bare film, against free NH3 at 0 K, in eV for each (NH3 taken up)", "methods_and_checks": ["Single points, in VASP unless another code is named, on r²SCAN+rVV10 structures that the learned potential PET-MAD searched, at 0 K with static nuclei. One-shot HSE06 is HSE06's energy and levels on r²SCAN+rVV10's orbitals, without self-consistency. r²SCAN+rVV10's adsorption energies of water, with no vibrations, against 10 heats measured on oxides' powders: 39% off on average (our mark is 25%), and 10 are too large in size; the changes between them are 59% off (mark 50%), and 26 of 33 go the right way. This missed our marks. r²SCAN+rVV10's adsorption energies of water and ammonia, with no vibrations, against 6 from thermal desorption off single faces of TiO2 and MgO: 24% off on average (our mark is 25%), and 5 are too large in size; the changes between them are 40% off (mark 50%), and 6 of 6 go the right way. This met our marks. r²SCAN+rVV10's surface energies with water, against 7 measured on powders: 62% off on average (our mark is 25%), and 0 are too large in size; the changes between them are 92% off (mark 50%), and 13 of 17 go the right way. This missed our marks. A search with twice the effort, from another seed, found a lower form, by over 0.02 J/m², in 3 of 34 films with an ending or moved ions that keep their phase. The largest gain was 0.09 J/m², or 8% of their mean surface energy. The records give the forms so found, but a film with no such start may have missed as much."], "members": [{"member": "1 × (NH3 taken up) on each face", "r²SCAN+rVV10": -0.88, "r²SCAN": -0.739, "PBEsol": -0.72, "LDA": -0.995, "one-shot HSE06": -0.633}, {"member": "2 × (NH3 taken up) on each face", "r²SCAN+rVV10": -0.839, "r²SCAN": -0.692, "PBEsol": -0.672, "LDA": -0.949, "one-shot HSE06": -0.59}], "agreement": {"margin": 0.03, "all methods": {"on_each_member's_sign": {"agree": 2, "disagree": 0}, "on_each_pair's_order": {"agree": 1, "disagree": 0}}, "r²SCAN against r²SCAN+rVV10": {"on_each_member's_sign": {"agree": 2, "disagree": 0}, "on_each_pair's_order": {"agree": 1, "disagree": 0}, "mean_difference": 0.144, "mean_absolute_difference_as_percent_of_the_mean_size": 16.8, "mean_absolute_difference_in_changes_between_members_as_percent_of_their_mean_size": 14.6}, "PBEsol against r²SCAN+rVV10": {"on_each_member's_sign": {"agree": 2, "disagree": 0}, "on_each_pair's_order": {"agree": 1, "disagree": 0}, "mean_difference": 0.163, "mean_absolute_difference_as_percent_of_the_mean_size": 19.0, "mean_absolute_difference_in_changes_between_members_as_percent_of_their_mean_size": 17.1}, "LDA against r²SCAN+rVV10": {"on_each_member's_sign": {"agree": 2, "disagree": 0}, "on_each_pair's_order": {"agree": 1, "disagree": 0}, "mean_difference": -0.112, "mean_absolute_difference_as_percent_of_the_mean_size": 13.1, "mean_absolute_difference_in_changes_between_members_as_percent_of_their_mean_size": 12.2}, "one-shot HSE06 against r²SCAN+rVV10": {"on_each_member's_sign": {"agree": 2, "disagree": 0}, "on_each_pair's_order": {"agree": 1, "disagree": 0}, "mean_difference": 0.248, "mean_absolute_difference_as_percent_of_the_mean_size": 28.9, "mean_absolute_difference_in_changes_between_members_as_percent_of_their_mean_size": 4.9}}}, {"quantity": "the mean surface energy of its two faces, against free HF and H2O at 0 K, in J/m²", "methods_and_checks": ["Single points, in VASP unless another code is named, on r²SCAN+rVV10 structures that the learned potential PET-MAD searched, at 0 K with static nuclei. One-shot HSE06 is HSE06's energy and levels on r²SCAN+rVV10's orbitals, without self-consistency. It hasn't been checked against measurements. A search with twice the effort, from another seed, found a lower form, by over 0.02 J/m², in 3 of 34 films with an ending or moved ions that keep their phase. The largest gain was 0.09 J/m², or 8% of their mean surface energy. The records give the forms so found, but a film with no such start may have missed as much."], "members": [{"member": "1 × (O replaced by 2 F) on each face", "r²SCAN+rVV10": 0.55, "r²SCAN": 0.34, "PBEsol": 0.363, "LDA": 0.495, "one-shot HSE06": 0.272}, {"member": "2 × (O replaced by 2 F) on each face", "r²SCAN+rVV10": -0.132, "r²SCAN": -0.328, "PBEsol": -0.246, "LDA": -0.181, "one-shot HSE06": -0.391}], "agreement": {"margin": 0.02, "all methods": {"on_each_member's_sign": {"agree": 2, "disagree": 0}, "on_each_pair's_order": {"agree": 1, "disagree": 0}}, "r²SCAN against r²SCAN+rVV10": {"on_each_member's_sign": {"agree": 2, "disagree": 0}, "on_each_pair's_order": {"agree": 1, "disagree": 0}, "mean_difference": -0.203, "mean_absolute_difference_as_percent_of_the_mean_size": 59.5, "mean_absolute_difference_in_changes_between_members_as_percent_of_their_mean_size": 2.1}, "PBEsol against r²SCAN+rVV10": {"on_each_member's_sign": {"agree": 2, "disagree": 0}, "on_each_pair's_order": {"agree": 1, "disagree": 0}, "mean_difference": -0.151, "mean_absolute_difference_as_percent_of_the_mean_size": 44.1, "mean_absolute_difference_in_changes_between_members_as_percent_of_their_mean_size": 10.7}, "LDA against r²SCAN+rVV10": {"on_each_member's_sign": {"agree": 2, "disagree": 0}, "on_each_pair's_order": {"agree": 1, "disagree": 0}, "mean_difference": -0.052, "mean_absolute_difference_as_percent_of_the_mean_size": 15.2, "mean_absolute_difference_in_changes_between_members_as_percent_of_their_mean_size": 0.9}, "one-shot HSE06 against r²SCAN+rVV10": {"on_each_member's_sign": {"agree": 2, "disagree": 0}, "on_each_pair's_order": {"agree": 1, "disagree": 0}, "mean_difference": -0.269, "mean_absolute_difference_as_percent_of_the_mean_size": 78.7, "mean_absolute_difference_in_changes_between_members_as_percent_of_their_mean_size": 2.8}}}, {"quantity": "the film's energy over the compound's usual crystal, against free HF and H2O at 0 K, in meV per cation", "methods_and_checks": ["Single points, in VASP unless another code is named, on r²SCAN+rVV10 structures that the learned potential PET-MAD searched, at 0 K with static nuclei. One-shot HSE06 is HSE06's energy and levels on r²SCAN+rVV10's orbitals, without self-consistency. It hasn't been checked against measurements. A search with twice the effort, from another seed, found a lower form, by over 0.02 J/m², in 3 of 34 films with an ending or moved ions that keep their phase. The largest gain was 0.09 J/m², or 8% of their mean surface energy. The records give the forms so found, but a film with no such start may have missed as much."], "members": [{"member": "1 × (O replaced by 2 F) on each face", "r²SCAN+rVV10": 178.7, "r²SCAN": 110.6, "PBEsol": 118.1, "LDA": 161.0, "one-shot HSE06": 88.3}, {"member": "2 × (O replaced by 2 F) on each face", "r²SCAN+rVV10": -42.9, "r²SCAN": -106.6, "PBEsol": -80.1, "LDA": -58.9, "one-shot HSE06": -127.2}], "agreement": {"margin": 3.0, "all methods": {"on_each_member's_sign": {"agree": 2, "disagree": 0}, "on_each_pair's_order": {"agree": 1, "disagree": 0}}, "r²SCAN against r²SCAN+rVV10": {"on_each_member's_sign": {"agree": 2, "disagree": 0}, "on_each_pair's_order": {"agree": 1, "disagree": 0}, "mean_difference": -65.9, "mean_absolute_difference_as_percent_of_the_mean_size": 59.5, "mean_absolute_difference_in_changes_between_members_as_percent_of_their_mean_size": 2.0}, "PBEsol against r²SCAN+rVV10": {"on_each_member's_sign": {"agree": 2, "disagree": 0}, "on_each_pair's_order": {"agree": 1, "disagree": 0}, "mean_difference": -48.9, "mean_absolute_difference_as_percent_of_the_mean_size": 44.1, "mean_absolute_difference_in_changes_between_members_as_percent_of_their_mean_size": 10.6}, "LDA against r²SCAN+rVV10": {"on_each_member's_sign": {"agree": 2, "disagree": 0}, "on_each_pair's_order": {"agree": 1, "disagree": 0}, "mean_difference": -16.8, "mean_absolute_difference_as_percent_of_the_mean_size": 15.2, "mean_absolute_difference_in_changes_between_members_as_percent_of_their_mean_size": 0.8}, "one-shot HSE06 against r²SCAN+rVV10": {"on_each_member's_sign": {"agree": 2, "disagree": 0}, "on_each_pair's_order": {"agree": 1, "disagree": 0}, "mean_difference": -87.3, "mean_absolute_difference_as_percent_of_the_mean_size": 78.8, "mean_absolute_difference_in_changes_between_members_as_percent_of_their_mean_size": 2.8}}}, {"quantity": "the energy of the change from the bare film, against free HF and H2O at 0 K, in eV for each (O replaced by 2 F)", "methods_and_checks": ["Single points, in VASP unless another code is named, on r²SCAN+rVV10 structures that the learned potential PET-MAD searched, at 0 K with static nuclei. One-shot HSE06 is HSE06's energy and levels on r²SCAN+rVV10's orbitals, without self-consistency. It hasn't been checked against measurements. A search with twice the effort, from another seed, found a lower form, by over 0.02 J/m², in 3 of 34 films with an ending or moved ions that keep their phase. The largest gain was 0.09 J/m², or 8% of their mean surface energy. The records give the forms so found, but a film with no such start may have missed as much."], "members": [{"member": "1 × (O replaced by 2 F) on each face", "r²SCAN+rVV10": -2.3, "r²SCAN": -2.279, "PBEsol": -2.056, "LDA": -2.198, "one-shot HSE06": -2.315}, {"member": "2 × (O replaced by 2 F) on each face", "r²SCAN+rVV10": -2.036, "r²SCAN": -2.008, "PBEsol": -1.821, "LDA": -1.979, "one-shot HSE06": -2.02}], "agreement": {"margin": 0.03, "all methods": {"on_each_member's_sign": {"agree": 2, "disagree": 0}, "on_each_pair's_order": {"agree": 1, "disagree": 0}}, "r²SCAN against r²SCAN+rVV10": {"on_each_member's_sign": {"agree": 2, "disagree": 0}, "on_each_pair's_order": {"agree": 1, "disagree": 0}, "mean_difference": 0.0245, "mean_absolute_difference_as_percent_of_the_mean_size": 1.1, "mean_absolute_difference_in_changes_between_members_as_percent_of_their_mean_size": 2.7}, "PBEsol against r²SCAN+rVV10": {"on_each_member's_sign": {"agree": 2, "disagree": 0}, "on_each_pair's_order": {"agree": 1, "disagree": 0}, "mean_difference": 0.229, "mean_absolute_difference_as_percent_of_the_mean_size": 10.6, "mean_absolute_difference_in_changes_between_members_as_percent_of_their_mean_size": 11.0}, "LDA against r²SCAN+rVV10": {"on_each_member's_sign": {"agree": 2, "disagree": 0}, "on_each_pair's_order": {"agree": 1, "disagree": 0}, "mean_difference": 0.0795, "mean_absolute_difference_as_percent_of_the_mean_size": 3.7, "mean_absolute_difference_in_changes_between_members_as_percent_of_their_mean_size": 17.0}, "one-shot HSE06 against r²SCAN+rVV10": {"on_each_member's_sign": {"agree": 2, "disagree": 0}, "on_each_pair's_order": {"agree": 1, "disagree": 0}, "mean_difference": 0.0005, "mean_absolute_difference_as_percent_of_the_mean_size": 0.7, "mean_absolute_difference_in_changes_between_members_as_percent_of_their_mean_size": 11.7}}}, {"quantity": "the mean surface energy of its two faces, against free NH3 and H2O at 0 K, in J/m²", "methods_and_checks": ["Single points, in VASP unless another code is named, on r²SCAN+rVV10 structures that the learned potential PET-MAD searched, at 0 K with static nuclei. One-shot HSE06 is HSE06's energy and levels on r²SCAN+rVV10's orbitals, without self-consistency. It hasn't been checked against measurements. A search with twice the effort, from another seed, found a lower form, by over 0.02 J/m², in 3 of 34 films with an ending or moved ions that keep their phase. The largest gain was 0.09 J/m², or 8% of their mean surface energy. The records give the forms so found, but a film with no such start may have missed as much."], "members": [{"member": "2 × (O replaced by NH) on each face", "r²SCAN+rVV10": 2.424, "r²SCAN": 2.232, "PBEsol": 2.098, "LDA": 2.27, "one-shot HSE06": 2.13, "HSE06": 2.139}, {"member": "1 × (3 O replaced by 2 N) on each face", "r²SCAN+rVV10": 3.507, "r²SCAN": 3.246, "PBEsol": 3.006, "LDA": 3.357, "one-shot HSE06": 2.989, "HSE06": 3.015}], "agreement": {"margin": 0.02, "all methods": {"on_each_member's_sign": {"agree": 2, "disagree": 0}, "on_each_pair's_order": {"agree": 1, "disagree": 0}}, "r²SCAN against r²SCAN+rVV10": {"on_each_member's_sign": {"agree": 2, "disagree": 0}, "on_each_pair's_order": {"agree": 1, "disagree": 0}, "mean_difference": -0.226, "mean_absolute_difference_as_percent_of_the_mean_size": 7.6, "mean_absolute_difference_in_changes_between_members_as_percent_of_their_mean_size": 6.4}, "PBEsol against r²SCAN+rVV10": {"on_each_member's_sign": {"agree": 2, "disagree": 0}, "on_each_pair's_order": {"agree": 1, "disagree": 0}, "mean_difference": -0.414, "mean_absolute_difference_as_percent_of_the_mean_size": 13.9, "mean_absolute_difference_in_changes_between_members_as_percent_of_their_mean_size": 16.2}, "LDA against r²SCAN+rVV10": {"on_each_member's_sign": {"agree": 2, "disagree": 0}, "on_each_pair's_order": {"agree": 1, "disagree": 0}, "mean_difference": -0.152, "mean_absolute_difference_as_percent_of_the_mean_size": 5.1, "mean_absolute_difference_in_changes_between_members_as_percent_of_their_mean_size": 0.4}, "one-shot HSE06 against r²SCAN+rVV10": {"on_each_member's_sign": {"agree": 2, "disagree": 0}, "on_each_pair's_order": {"agree": 1, "disagree": 0}, "mean_difference": -0.406, "mean_absolute_difference_as_percent_of_the_mean_size": 13.7, "mean_absolute_difference_in_changes_between_members_as_percent_of_their_mean_size": 20.7}, "HSE06 against r²SCAN+rVV10": {"on_each_member's_sign": {"agree": 2, "disagree": 0}, "on_each_pair's_order": {"agree": 1, "disagree": 0}, "mean_difference": -0.389, "mean_absolute_difference_as_percent_of_the_mean_size": 13.1, "mean_absolute_difference_in_changes_between_members_as_percent_of_their_mean_size": 19.1}}}, {"quantity": "the film's energy over the compound's usual crystal, against free NH3 and H2O at 0 K, in meV per cation", "methods_and_checks": ["Single points, in VASP unless another code is named, on r²SCAN+rVV10 structures that the learned potential PET-MAD searched, at 0 K with static nuclei. One-shot HSE06 is HSE06's energy and levels on r²SCAN+rVV10's orbitals, without self-consistency. It hasn't been checked against measurements. A search with twice the effort, from another seed, found a lower form, by over 0.02 J/m², in 3 of 34 films with an ending or moved ions that keep their phase. The largest gain was 0.09 J/m², or 8% of their mean surface energy. The records give the forms so found, but a film with no such start may have missed as much."], "members": [{"member": "2 × (O replaced by NH) on each face", "r²SCAN+rVV10": 787.7, "r²SCAN": 725.4, "PBEsol": 681.7, "LDA": 737.5, "one-shot HSE06": 692.2, "HSE06": 695.2}, {"member": "1 × (3 O replaced by 2 N) on each face", "r²SCAN+rVV10": 1139.7, "r²SCAN": 1054.6, "PBEsol": 976.8, "LDA": 1091.0, "one-shot HSE06": 971.2, "HSE06": 979.6}], "agreement": {"margin": 3.0, "all methods": {"on_each_member's_sign": {"agree": 2, "disagree": 0}, "on_each_pair's_order": {"agree": 1, "disagree": 0}}, "r²SCAN against r²SCAN+rVV10": {"on_each_member's_sign": {"agree": 2, "disagree": 0}, "on_each_pair's_order": {"agree": 1, "disagree": 0}, "mean_difference": -73.7, "mean_absolute_difference_as_percent_of_the_mean_size": 7.6, "mean_absolute_difference_in_changes_between_members_as_percent_of_their_mean_size": 6.5}, "PBEsol against r²SCAN+rVV10": {"on_each_member's_sign": {"agree": 2, "disagree": 0}, "on_each_pair's_order": {"agree": 1, "disagree": 0}, "mean_difference": -134.0, "mean_absolute_difference_as_percent_of_the_mean_size": 14.0, "mean_absolute_difference_in_changes_between_members_as_percent_of_their_mean_size": 16.2}, "LDA against r²SCAN+rVV10": {"on_each_member's_sign": {"agree": 2, "disagree": 0}, "on_each_pair's_order": {"agree": 1, "disagree": 0}, "mean_difference": -49.5, "mean_absolute_difference_as_percent_of_the_mean_size": 5.1, "mean_absolute_difference_in_changes_between_members_as_percent_of_their_mean_size": 0.4}, "one-shot HSE06 against r²SCAN+rVV10": {"on_each_member's_sign": {"agree": 2, "disagree": 0}, "on_each_pair's_order": {"agree": 1, "disagree": 0}, "mean_difference": -132.0, "mean_absolute_difference_as_percent_of_the_mean_size": 13.7, "mean_absolute_difference_in_changes_between_members_as_percent_of_their_mean_size": 20.7}, "HSE06 against r²SCAN+rVV10": {"on_each_member's_sign": {"agree": 2, "disagree": 0}, "on_each_pair's_order": {"agree": 1, "disagree": 0}, "mean_difference": -126.0, "mean_absolute_difference_as_percent_of_the_mean_size": 13.1, "mean_absolute_difference_in_changes_between_members_as_percent_of_their_mean_size": 19.2}}}]}